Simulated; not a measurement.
{"material": "amorphous Si₈₁Zr₁₉ oxide", "nominal_atomic_percent": {"O": 66.67, "Si": 27.0, "Zr": 6.33}, "how_its_cells_were_made": "The learned potential PET-MAD-S 1.6 cooled 6 melts of about 100 atoms (starting temperature 4100 to 4500 K) at 90 to 99 K/ps, with its pressure corrected to DFT's, to 45% of their starting temperature, and then to 300 K in a few ps. VASP, in r²SCAN+rVV10 without spin, then relaxed each glass's atoms and volume at 0 K. Springs kept the hot anions from pairing. So fast a quench leaves more disorder than a real glass has, and the composition may really crystallise or unmix.", "cell": "Number 5 of 6. One cell's values scatter about the glass's.", "atoms_in_the_cell": {"O": 68, "Si": 27, "Zr": 7}, "structure": {"method": "A learned potential's quench, last relaxed in r²SCAN+rVV10 by our DFT code.", "cubic_cell_side_angstrom": 11.553, "positions_angstrom": {"O": [[5.9, 0.59, 9.13], [7.53, 4.95, 9.27], [8.85, 6.57, 2.64], [9.31, 4.64, 0.67], [6.16, 2.68, 4.82], [5.81, 2.74, 2.18], [1.65, 3.72, 9.28], [1.51, 10.95, 9.62], [8.18, 1.6, 1.88], [11.21, 2.23, 8.37], [10.78, 5.89, 5.51], [3.53, 10.73, 2.72], [10.71, 4.22, 10.09], [4.17, 1.42, 3.74], [1.12, 11.03, 0.73], [5.83, 6.32, 3.64], [0.66, 4.26, 3.43], [10.38, 7.32, 7.83], [3.93, 2.38, 9.58], [1.69, 1.64, 10.87], [6.1, 8.42, 1.33], [1.58, 2.06, 2.27], [7.88, 11.06, 5.67], [11.31, 8.48, 2.39], [10.85, 0.44, 10.72], [7.5, 9.27, 3.69], [2.15, 5.44, 5.89], [6.46, 8.79, 5.95], [10.59, 2.37, 2.5], [11.34, 4.76, 7.64], [8.92, 1.65, 4.38], [6.5, 6.73, 7.6], [8.53, 3.94, 3.06], [10.11, 9.22, 5.57], [3.3, 6.65, 3.92], [1.39, 7.93, 5.11], [8.28, 11.48, 10.22], [1.44, 8.57, 11.07], [0.36, 2.5, 5.88], [0.97, 0.23, 7.17], [7.73, 1.93, 6.72], [6.54, 7.69, 10.48], [10.99, 6.46, 11.54], [3.61, 7.53, 6.45], [8.77, 5.39, 7.04], [4.13, 5.56, 1.69], [6.42, 1.3, 11.53], [7.76, 8.99, 8.13], [4.23, 4.14, 3.83], [7.06, 5.54, 1.29], [4.92, 5.23, 10.75], [3.46, 0.33, 8.09], [6.45, 4.26, 6.91], [6.05, 10.28, 10.98], [2.59, 6.3, 11.29], [3.01, 3.72, 0.06], [2.44, 9.62, 7.52], [2.91, 7.57, 9.04], [0.32, 4.03, 0.87], [6.0, 0.14, 2.3], [10.24, 10.39, 8.78], [5.45, 10.78, 4.64], [4.09, 8.53, 11.18], [5.02, 8.88, 8.14], [10.04, 0.69, 6.55], [5.09, 2.08, 7.17], [0.69, 10.85, 3.88], [9.9, 9.57, 11.26]], "Si": [[4.61, 1.35, 8.52], [0.07, 3.71, 8.88], [6.69, 0.11, 10.45], [8.49, 5.15, 1.98], [7.31, 5.34, 7.71], [10.29, 5.92, 7.05], [11.43, 1.41, 6.97], [4.79, 11.49, 3.36], [2.6, 6.9, 5.36], [2.58, 2.86, 10.32], [10.78, 4.87, 0.02], [0.43, 3.19, 2.25], [4.39, 5.67, 3.27], [5.68, 8.76, 11.36], [2.77, 7.77, 10.64], [6.42, 8.35, 7.51], [6.85, 10.01, 4.97], [8.63, 0.95, 5.8], [3.65, 5.19, 0.21], [6.6, 1.45, 1.57], [0.9, 0.24, 10.86], [9.06, 2.4, 2.97], [3.49, 8.41, 7.79], [5.06, 2.79, 3.64], [6.36, 2.74, 6.42], [2.07, 11.07, 8.11], [9.77, 10.86, 10.27]], "Zr": [[7.08, 7.56, 2.78], [9.61, 9.12, 7.46], [11.3, 8.36, 0.45], [1.77, 0.11, 2.5], [0.58, 4.43, 5.37], [0.02, 9.03, 4.27], [6.74, 5.78, 10.85]]}}, "density": {"method": "The volume that VASP's r²SCAN+rVV10 gave after the learned potential's quench.", "known_error": "It was 4% from the measured density (root mean square) in 45 oxide glasses and dense films.", "g_per_cm3": 2.68}, "thermal_conductivity": {"method": "Calculated by the harmonic theory of Allen and Feldman, in r²SCAN+rVV10 without spin, by our plane-wave PAW DFT code. That relaxed the cell's atoms again at its volume, to 0.003 eV/Å, and found its force constants by perturbation theory, at 500 eV and Γ. They were interpolated to 4×4×4 wavevectors, with the long-ranged forces of the Born charges. A mode's diffusivity sums its couplings to the others by the heat flux, and we gave that sum's delta function a Gaussian's standard deviation of 1.4 meV, which is four spacings of the lower half of the modes. The modes have Bose–Einstein statistics, and the structure is frozen at every temperature. Anharmonicity, the long free paths of sound waves, any electrons' heat and a film's interfaces are left out.", "known_error": "It usually reads low, and it failed its check on films. For about 55 bulk oxide glasses at room temperature, it gave a median 0.8 of the measured value, and 0.65 to 1.1 for eight in ten. About a quarter of those were measured as diffusivities, which we multiplied by our own heat capacities. For 19 oxide and nitride films the median was 0.8 too, but that range was 0.5 to 1.6, and it predicted the changes between one laboratory's films no better than assuming none. In–Zn and In–Ga–Zn oxides read 0.45 to 0.75, and no oxide of Hf or Zr could be checked. Other temperatures are nearly unchecked, and the cold values can be much lower still, as Si₃N₄'s was at 100 K.", "cautions": ["Some of these results are doubtful; see the notes after them."], "at_300_k_w_per_m_k": 0.809, "along_x_y_and_z_at_300_k_w_per_m_k": [0.827, 0.814, 0.786], "by_temperature_w_per_m_k": {"100 K": 0.457, "150 K": 0.597, "200 K": 0.691, "250 K": 0.758, "300 K": 0.809, "400 K": 0.88, "500 K": 0.926, "600 K": 0.956}, "notes_on_the_results": {"cautions": ["In this cell, some interpolated modes away from Γ are imaginary, and are left out."]}}, "dielectric_response": {"method": "Perturbation theory in r²SCAN+rVV10 by our DFT code, on a shifted 2×2×2 mesh, with the ions' part from the harmonic modes at Γ. One soft mode can dominate that part in a cell.", "known_error": "These weren't themselves checked against measurements. In 356 oxide cells both constants were a median 2% above those of a method in VASP, whose static constant erred by about 25% against measured oxides. That one was 1.6 to 1.8 times too high for five of nine films with much La or Zr, and only 0.4 to 0.6 of the four highest measured constants, those of Nb₂O₅, SrTa₂O₆, LaLuO₃ and a bismuth borate.", "electronic_dielectric_constant": 2.45, "static_dielectric_constant": 5.01, "mean_born_charges_e": {"O": -1.77, "Si": 3.39, "Zr": 4.11}}, "run_times": ["r²SCAN+rVV10 relaxation, perturbation theory with a field and Allen–Feldman sums in our DFT code (102 atoms): 619 s on 16 vCPUs (AMD EPYC)."]}